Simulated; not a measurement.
{"formula": "Na2CeSbTe4", "space_group": "P2/m", "property": "electric field gradients and quadrupole couplings", "method": {"name": "r²SCAN+rVV10", "program": "dft", "known_error": "In our tests on 74 crystals, none a known magnet or with a U, 83 quadrupole couplings lay typically 10% from the measured ones, but small ones can be far off, and in four salts with nearly degenerate d orbitals Fe's Mössbauer splittings were mostly 1.6 to 3 times too large."}, "notes": ["The gradients are for atoms at rest. Vzz is the tensor's principal value of largest size. A coupling is the size of eQVzz/h, for the isotope's tabulated quadrupole moment Q (Stone, IAEA, INDC(NDS)-0833, 2021). A site's number counts its element's sites in the structure's order.", "Spin–orbit coupling is left out, which can move the gradients at and beside Ce, Sb and Te. In our tests it moved some heavy elements' by next to nothing, and Bi's in Bi₂Se₃ by over half.", "The gradients are those of the magnetic state, whose order, uneven filling of the orbitals or slight distortion can give a site a gradient or an asymmetry that the structure's symmetry forbids. Where it makes a site's atoms differ, the largest is given. An NQR line leaves out the hyperfine field of that order, which would split it.", "The remaining notes are on the crystal's structure and ground state.", "r²SCAN leaves the 4f electron of trivalent Ce at the Fermi level, which can make an insulator a metal. A partly filled 4f shell has several states in r²SCAN, and a calculation can end in one that is up to 0.1 eV per atom above the lowest.", "The ground state leaves out spin–orbit coupling, which may narrow or close its gap.", "Beside the open 4f shell of trivalent Ce, Eu or Yb, the gap in r²SCAN+rVV10 usually opens at the 4f levels, and was 4 to 8 times too narrow in our tests on five oxides.", "r²SCAN+rVV10 can choose the wrong magnetic order, or give one to a crystal that really has none."], "caution": "The crystal's structure or ground state is in some doubt; see the notes after the results.", "values": {"sites": {"Na1": {"Vzz_1e21_V_per_m2": -0.082, "asymmetry": 0.35, "isotope": "23Na", "quadrupole_coupling_size_MHz": 0.207, "highest_NQR_line_MHz": 0.105}, "Na2": {"Vzz_1e21_V_per_m2": -0.073, "asymmetry": 0.37, "isotope": "23Na", "quadrupole_coupling_size_MHz": 0.184, "highest_NQR_line_MHz": 0.094}, "Ce": {"Vzz_1e21_V_per_m2": null}, "Sb": {"Vzz_1e21_V_per_m2": 2.47, "asymmetry": 0.64, "Vzz_axis": "along a", "isotope": "121Sb", "quadrupole_coupling_size_MHz": 32.4, "highest_NQR_line_MHz": 9.11}, "Te1": {"Vzz_1e21_V_per_m2": 27.5, "asymmetry": 0.05}, "Te2": {"Vzz_1e21_V_per_m2": -28.9, "asymmetry": 0.14}}}, "structure": {"cell": {"a": 7.827, "b": 4.463, "c": 7.84, "beta": 109}, "sites": [["Na", "1a", 0, 0, 0], ["Na", "1e", 0.5, 0.5, 0], ["Ce", "1f", 0, 0.5, 0.5], ["Sb", "1g", 0.5, 0, 0.5], ["Te", "2m", 0.2569, 0, 0.7413], ["Te", "2n", 0.2633, 0.5, 0.264]], "relaxed_in": "r²SCAN+rVV10", "starting_structure": "a calculated one from the Alexandria database"}, "ground_state": {"method": "r²SCAN+rVV10", "program": "dft", "energy_above_hull_meV_per_atom": 14, "magnetic_order": "ferromagnetic", "kind_of_order_is_decided_in_this_method": false}, "notes_on_the_results": {"notes": ["In 10²¹ V/m², Vzz comes out as +1.83 (asymmetry 0.71) at Ce. That isn't given as a value, since the f shell may be partly filled, and this calculation can't be relied on for which of its orbitals are filled.", "By Löwdin's projections, Sb's p orbital along the axis of Vzz holds 0.84 electrons, and the two across it 0.87 each on average. These counts move charge from anions to cations, so they compare only between sites with like neighbours, and to about 0.03 electron. In our tests an imbalance of under 0.2 electron followed the gradient poorly.", "The remaining notes are on the crystal's structure and ground state.", "The magnetic order is undecided, since the states that were compared may fill their orbitals differently."]}, "run_times": {"this_property": ["r²SCAN+rVV10 single point with electric field gradients, 2 runs (8 atoms, 144 k-points, spin-polarised): 47 to 48 s each on 16 vCPUs (Intel Xeon).", "r²SCAN+rVV10 single point (8 atoms, 144 k-points, spin-polarised): 40 s on 16 vCPUs (Intel Xeon).", "Together these used 36 vCPU-minutes."]}}